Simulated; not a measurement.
{"formula": "C10H10CdCl2N2", "space_group": "P2_1/c", "property": "effective masses", "method": {"name": "r²SCAN+rVV10 without spin–orbit coupling or phonons, as the bare bands' conductivity masses, averaged over each edge's carriers at 300 K", "program": "The DFT code and BoltzTraP2 26.3.1"}, "notes": ["A carrier's mass is the harmonic mean over directions.", "The distance to the next band is the least at one k-point, among the states within 0.1 eV of the edge.", "Coordinates of k are in the reciprocal axes of the conventional cell.", "The remaining notes are on the crystal's structure and ground state.", "The gap in r²SCAN+rVV10 is typically 20 to 30% too narrow, by our tests."], "caution": "Some of these results are doubtful; see the notes after them.", "structure": {"cell": {"a": 3.757, "b": 8.503, "c": 17.674, "beta": 96.08}, "sites": [["N", "4e", 0.0539, 0.202, 0.0908], ["H", "4e", 0.0881, 0.0901, 0.3923], ["H", "4e", 0.2004, 0.5344, 0.239], ["H", "4e", 0.1769, 0.6336, 0.9844], ["H", "4e", 0.285, 0.051, 0.1723], ["H", "4e", 0.3842, 0.2402, 0.7732], ["Cd", "2a", 0, 0, 0], ["C", "4e", 0.0002, 0.5275, 0.8756], ["C", "4e", 0.0491, 0.6507, 0.927], ["C", "4e", 0.1596, 0.059, 0.6973], ["C", "4e", 0.2064, 0.1723, 0.1612], ["C", "4e", 0.2632, 0.2119, 0.7164], ["Cl", "4e", 0.4623, 0.151, 0.9228]], "relaxed_in": "r²SCAN+rVV10", "starting_structure": "a measured one from the Crystallography Open Database"}, "values": {"electron_mass_mₑ": 5.0, "electron_masses_by_direction_mₑ": {"along a": 2.6, "along b": 5.4, "normal to the ab plane": 40}, "electron_density_of_states_mass_mₑ": 5.0, "effective_density_of_conduction_states_at_300_K_per_cm3": 2.8e+20, "conduction_bottom_at": "zone-boundary point k = (0.5, 0, 0)", "distance_to_the_next_conduction_band_eV": 0.0, "hole_mass_mₑ": 2.5, "hole_masses_by_direction_mₑ": {"along a": 0.91, "normal to the ab plane": 17, "along b": 30}, "hole_density_of_states_mass_mₑ": 5.4, "effective_density_of_valence_states_at_300_K_per_cm3": 3.2e+20, "valence_top_at": "Γ", "distance_to_the_next_valence_band_eV": 0.0}, "ground_state": {"method": "r²SCAN+rVV10", "program": "dft", "energy_above_hull_meV_per_atom": 186, "magnetic_order": "none"}, "notes_on_the_results": {"notes": ["HSE06 puts the valence top at zone-boundary point k = (0, 0.5, 0), so the holes' masses may differ from these."], "on_the_method": {"known_error": "We have no test on bands as narrow as its electrons', whose masses depend strongly on the functional, and whose real carriers often hop as small polarons, while in our tests the holes' masses of nine semiconductors were 13% off HSE06's."}}, "run_times": {"this_property": ["r²SCAN+rVV10 single point with band energies, 5 runs (50 atoms, 20 k-points): from 10 s (bands at 38 k-points) to 44 s (bands at 320 k-points) on 16 vCPUs (AMD EPYC), summing to 2.7 min.", "BoltzTraP2, band interpolation and Boltzmann transport (50 atoms, 8 bands, 501 irreducible k-points): 6 s on 4 vCPUs (Intel Xeon).", "Together these used 44 vCPU-minutes."]}}